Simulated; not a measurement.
{"formula": "Ti3Te", "space_group": "P2_1/m", "property": "plasma frequency and Fermi velocity", "method": {"name": "r²SCAN", "program": "The DFT code and BoltzTraP2 26.3.1", "known_error": "In our tests on 28 metals, its plasma frequencies missed the measured ones by 13% in the median and were mostly too high, most of all in the magnets Fe and FeSn, at 1.7 and 2.6 times the measured."}, "notes": ["BoltzTraP2 interpolated the bands from 1008 irreducible k-points. The sums over the Fermi surface are at 300 K, without spin–orbit coupling. The plasma frequency is Drude's, unscreened. All electrons are taken to have one mean free path λ, which isn't calculated. Correlations that make electrons heavier are left out.", "These are the figures of the magnetic order that is given, and can change much with that order."], "caution": "The crystal's structure or ground state is in some doubt; see the notes after the results.", "values": {"plasma_frequency_eV": 2.08, "rms_fermi_velocity_1e5_m_per_s": 2.24, "resistivity_times_mean_free_path_1e-16_ohm_m2": 26.5, "lowest_plasma_frequency_eV": 1.56, "highest_plasma_frequency_eV": 2.4, "resistivity_times_mean_free_path_along_best_axis_1e-16_ohm_m2": 20.2, "resistivity_times_mean_free_path_along_worst_axis_1e-16_ohm_m2": 44.8}, "structure": {"cell": {"a": 6.202, "b": 3.605, "c": 7.113, "beta": 109.85}, "sites": [["Ti", "2e", 0.0632, 0.25, 0.3805], ["Ti", "2e", 0.2975, 0.25, 0.8815], ["Ti", "2e", 0.6024, 0.25, 0.3852], ["Te", "2e", 0.7411, 0.25, 0.825]], "relaxed_in": "r²SCAN", "starting_structure": "a calculated one from the Alexandria database"}, "ground_state": {"method": "r²SCAN", "program": "dft", "energy_above_hull_meV_per_atom": 67, "magnetic_order": "antiferromagnetic"}, "notes_on_the_results": {"notes": ["The plasma frequency is 2.40 eV along b, 2.20 at 6° from the normal to the bc plane and 1.56 at 6° from c, with a root mean square of 2.08. On their own k-mesh, these sums have 0.62 states per eV and atom at the Fermi level.", "The resistivity times λ is 20.2 × 10⁻¹⁶ Ω m² along b, 24.1 at 6° from the normal to the bc plane and 44.8 at 6° from c, with a harmonic mean of 26.5.", "The remaining notes are on the crystal's structure and ground state.", "Another structure of this formula, one built by analogy with a form of Zr₃Te, in space group I-4, lies 43 meV per atom below the crystal.", "Only some starts reach its moments, and DFT often gives such a metal moments that the real one lacks, so this one's may not be real."]}, "run_times": {"this_property": ["r²SCAN single point with band energies, 5 runs (8 atoms, 588 k-points, spin-polarised): from 40 s (bands at 144 k-points) to 80 s (bands at 1,008 k-points) on 16 vCPUs (AMD EPYC), summing to 4.6 min.", "BoltzTraP2, band interpolation and Boltzmann transport, 3 runs (8 atoms, 12 bands): from 4 s (144 irreducible k-points) to 11 s (1,008 irreducible k-points) on 4 vCPUs (AMD EPYC), summing to 20 s.", "Together these used 75 vCPU-minutes."]}}